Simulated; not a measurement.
{"formula": "CsPb(CO3)F", "space_group": "P-6m2", "property": "Raman spectrum", "method": {"name": "harmonic modes at Γ, from force constants, Born charges and Raman tensors by perturbation theory in r²SCAN, with Placzek's formula for a powder's areas at 532 nm and 300 K, off resonance", "program": "The DFT code, with our own scripts for the modes, their symmetries and their areas", "known_error": "In our tests on 40 insulators, half of 110 measured Raman lines were met within 1.4%, and nine in ten within 7%; none of those crystals had an imaginary mode at Γ."}, "notes": ["Strongest means of largest area. Widths aren't calculated, and a narrow line may stand taller.", "Only a few kinds of bond are examined in naming a mode's motion, so it may also stretch others.", "The vibrations are calculated without spin–orbit coupling, which can shift them with such heavy atoms.", "The remaining notes are on the crystal's structure and ground state.", "The gap in r²SCAN is typically 20 to 30% too narrow, by our tests.", "With spin–orbit coupling a gap in r²SCAN is usually too narrow, so it needn't be nearer the real one than the gap without."], "caution": "Some of these results are doubtful; see the notes after them.", "values": {"lines_allowed_by_symmetry": 7, "strongest_line_cm-1": null, "strongest_line_percent_of_area": null, "strongest_line_efficiency_1e-9_per_cm_per_sr": null, "total_efficiency_1e-9_per_cm_per_sr": null, "lines": [{"frequency_cm-1": 50, "symmetry": "E′", "area_percent_of_strongest": null, "kinetic_energy_and_motion": "O 52%, Pb 26%; shifts CO₃ groups"}, {"frequency_cm-1": 75, "symmetry": "E′", "area_percent_of_strongest": null, "kinetic_energy_and_motion": "Cs 59%, Pb 20%"}, {"frequency_cm-1": 130, "symmetry": "E′", "area_percent_of_strongest": null, "kinetic_energy_and_motion": "F 85%"}, {"frequency_cm-1": 142, "symmetry": "E″", "area_percent_of_strongest": null, "kinetic_energy_and_motion": "O 100%; turns CO₃ groups"}, {"frequency_cm-1": 683, "symmetry": "E′", "area_percent_of_strongest": null, "kinetic_energy_and_motion": "O 92%; bends CO₃ groups"}, {"frequency_cm-1": 1071, "symmetry": "A1′", "area_percent_of_strongest": null, "kinetic_energy_and_motion": "O 100%; stretches C–O symmetrically"}, {"frequency_cm-1": 1424, "symmetry": "E′", "area_percent_of_strongest": null, "kinetic_energy_and_motion": "C 73%, O 27%; stretches C–O antisymmetrically"}], "optical_modes_by_where_symmetry_allows_them": {"Raman": "A1′ + E″", "infrared": "4A2″", "Raman and infrared": "5E′", "neither Raman nor infrared": "A2′"}, "mean_electronic_permittivity": 3.16}, "structure": {"cell": {"a": 5.414, "c": 4.985}, "sites": [["Cs", "1a", 0, 0, 0], ["Pb", "1d", "1/3", "2/3", 0.5], ["C", "1f", "2/3", "1/3", 0.5], ["O", "3k", 0.8041, 0.1959, 0.5], ["F", "1c", "1/3", "2/3", 0]], "relaxed_in": "r²SCAN", "starting_structure": "a measured one from the Crystallography Open Database"}, "ground_state": {"method": "r²SCAN", "program": "dft", "energy_above_hull_meV_per_atom": 0, "magnetic_order": "none"}, "notes_on_the_results": {"notes": ["By the unsettled areas, the line of largest area, at 50 cm⁻¹ and of symmetry E′, has an efficiency of 572 × 10⁻⁹ per cm and steradian, and 73% of the area of all the transverse lines. Together, they have 783 × 10⁻⁹ per cm and steradian.", "No strongest line or area counts as a value, since the structure is unstable as calculated.", "An imaginary frequency means that in r²SCAN the crystal would distort along that vibration. Moving the atoms along the vibration at 98i cm⁻¹ would lower the space group to P3m1.", "Polar modes are given at their transverse frequencies, with only the Raman area that is scattered within about 15 cm⁻¹ of those. Their longitudinal and oblique waves scatter at other frequencies, up to 1479 cm⁻¹, and are left out of the lines, the total and the shares.", "An imaginary mode, A2″ at 98i cm⁻¹, isn't Raman-active, and so isn't among the lines.", "Its harmonic spectrum, by frozen waves, has a mode of 98i cm⁻¹ at Γ, so the crystal may distort at 0 K, and all of this is for the undistorted structure."]}, "run_times": {"this_property": ["r²SCAN DFPT Γ-point phonons, permittivity and Born charges with their ground state (7 atoms, 5×5×5 k-mesh, further k-points of its own for the field's response): 50 s on 4 vCPUs (AMD EPYC).", "r²SCAN DFPT Raman tensors and χ⁽²⁾ with their ground state (7 atoms, 36 k-points, 252-point k-mesh for the density and further k-points of its own for the field's response): 32 s on 16 vCPUs (AMD EPYC).", "Together these used 12 vCPU-minutes."]}}